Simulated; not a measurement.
{"formula": "K3HCl2", "space_group": "P-3m1", "property": "band gap", "method": {"name": "HSE06, without phonons or spin–orbit coupling, but for the values that name the coupling", "program": "dft"}, "values": {"band_gap_eV": 4.81, "gap_type": "indirect", "valence_top_at": "H", "conduction_bottom_at": "A", "least_direct_gap_eV": 5.42, "least_direct_gap_at": "L", "band_gap_with_spin_orbit_eV": 4.81}, "structure": {"cell": {"a": 4.279, "c": 10.539}, "sites": [["K", "1a", 0, 0, 0], ["K", "2d", "1/3", "2/3", 0.353], ["H", "1b", 0, 0, 0.5], ["Cl", "2d", "1/3", "2/3", 0.8236]], "relaxed_in": "r²SCAN+rVV10", "starting_structure": "a calculated one from the Open Quantum Materials Database"}, "ground_state": {"method": "r²SCAN+rVV10", "program": "dft", "energy_above_hull_meV_per_atom": 12, "band_gap_eV": 4.15, "magnetic_order": "none"}, "notes_on_the_results": {"notes": ["Spin–orbit coupling doesn't change the gap in r²SCAN on this structure, and so is taken not to change HSE06's."], "on_the_method": {"known_error": "In our tests on ten ionic halides to which it gave 4 to 6 eV, HSE06 was 1.1 to 2.6 eV narrower than the measured band gap."}}, "run_times": {"this_property": ["HSE06 single point with band energies (6 atoms, 36 k-points, bands at 3 k-points): 11 s on 16 vCPUs (Intel Xeon).", "r²SCAN single point, 2 runs (6 atoms): 5 s (81 k-points) and 7 s (243 k-points) on 4 vCPUs (Intel Xeon).", "r²SCAN single point with band energies, 2 runs (6 atoms, 81 k-points): 6 s (bands at 24 k-points) and 9 s (bands at 59 k-points) on 4 vCPUs (Intel Xeon).", "r²SCAN+SOC single point with band energies (6 atoms, 81 k-points, with a search for the band edges over many further k-points): 7 s on 16 vCPUs (Intel Xeon).", "Together these used 6.6 vCPU-minutes.", "Of these, the runs added for a study of the band edges with spin–orbit coupling (methods run: r²SCAN, r²SCAN+SOC) used 3.7 vCPU-minutes.", "A calculation may also rest on runs that weren't added for it."]}}